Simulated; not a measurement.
{"step": "Ir(C2H4)2(acac)* → Ir(CH3C(O)CC(CH3)O)(C2H4)2* + H*", "covered_by": "C2H5*, 8 in the cell, or 5.0 a nm²", "abbreviations": {"acac": "acetylacetonate, C5H7O2"}, "face": "Ir(111)", "about": "Part of a network of reactions for the thermal atomic layer deposition of Ir on itself. The slab was cut from the crystal at rev-vdW-DF2's lattice (a = 3.859 Å), and is 11.1 Å thick, with its lowest 67% of atoms held. In rev-vdW-DF2's tests of this slab with Cl, CO and an adatom, a finer k-mesh than the energies' moved an energy of adsorption by up to 0.02 eV (1.0%), a wider cell (where the site was the same) by 0.05 eV (2.3%), and more held layers by 0.06 eV (2.9%), where the percentages are of those energies' mean size.", "method": "Plane-wave PAW DFT in our DFT code. rev-vdW-DF2 made the structures and vibrations, from starts that learned potentials proposed, and r²SCAN+rVV10, optB88-vdW and RPBE are single points on those structures. optB88-vdW is close kin to rev-vdW-DF2, so their agreement shows little. RPBE has no dispersion, so it binds large fragments too weakly, to the slab and to each other. A star marks what is adsorbed. Energies are electronic, with no zero-point energy unless they say so. PET-MAD ran with D3 dispersion. The slab is Ir150, with its lowest 100 atoms held, in a cell of 1.61 nm² by 30 Å, with a dipole correction. Its k-mesh is 2×2 shifted for structures and 3×3 shifted for energies, which are extrapolated from a Gaussian smearing of 0.2 eV. Each energy had a search for lower electronic states. rev-vdW-DF2's also tested for a magnet, and the other methods have spin only where it found one. In a bond or a structure the slab's atoms are marked (s) and the layer's (l), and z is from the slab's highest atom under the layer alone. Atoms count as bonded within 1.22 times the sum of their covalent radii plus 0.1 Å, and hollows of different stacking aren't told apart. Wavenumbers are with the slab held still, so by the reduced mass the stretch of a bond to one of its atoms is too low, by up to about half where that atom is much the lighter. The layer is held still too, so the stretch of a heavy atom's bond to one of its light atoms can be several times too low. The layer's copies are spectators, and whatever the equation names is added to them. Every structure has that same count, which stay whole on the slab but are arranged anew, and its energy is taken against the layer alone, as its own search arranged it, which needn't be the lowest way. What is added can squeeze the spectators into the rest of a small cell, which can cost more than on a wide face at this coverage. Only a metal atom that is added, bare or in a complex, may bond to spectators, and not if one of its ligands is their like. Any other bond to one counts as another species, and so as another step. Whether such a layer would form, or last at a process's temperature, isn't tested here. Each reactant and product is at its lowest found, in a cell of its own with the whole layer. But Ir(C2H4)2(acac)* was sought by landing the free molecule, so a lower form may lie behind a barrier. A path may pass through such a form, and the values still count from the given one.", "the_layer_alone_in_rev-vdW-DF2": {"copies_by_their_bonds": {"C to 1 Ir": 8}}, "search": "The learned potential PET-MAD began 18 scans and 40 guesses with the bonds half made, tried tops in 112 further arrangements of the spectators, and refined the lowest. DFT tried 1 of its lowest paths, and a lower one may exist. Moves between sites, of the spectators too, are taken to be faster than the step.", "known_errors": ["Against 15 barriers of small molecules on Ru, Rh, Ir and NiAl, derived from measurements (three are those of functionals that match molecular beams, one of them RPBE), the mean absolute error was 0.41 eV (46% of the mean size) in rev-vdW-DF2, 0.50 (55%) in r²SCAN+rVV10, 0.35 (39%) in optB88-vdW and 0.16 (18%) in RPBE. On average rev-vdW-DF2 put the 7 from the gas 0.56 eV (77%) too low, the 5 splittings on the surface 0.29 eV (31%) too low and the 3 recombinations 0.28 eV (22%) too high. In rev-vdW-DF2, 29 differences between them of over 0.2 eV (0.87 on average) were 58% off, and 86% had the right sign. So rev-vdW-DF2 missed our pass mark (0.2 eV and 25%, with differences under 50% off and 85% right in sign). RPBE met it. Trends between faces are barely tested. No measured case had a halogen, a precursor or a large ligand, or was on Mo or a silicide.", "In all 26 whole reactions that were checked against tabulated enthalpies (of metal halides, carbonyls and RuO₄), all four methods put the way from the gaseous precursor to the film too far uphill, by a mean 1.6 to 1.9 eV a molecule (47% to 57% of the mean size). Their spread doesn't show this error, and how it's shared among the steps is unknown.", "That check is of clean faces. Among spectators only two values were checked, water's binding among O on Ru and CO's barrier to burning among O on Rh (with 0.44 of a layer, against the measured 0.5), and the mean absolute error was 0.18 eV (20% of the mean size) in rev-vdW-DF2, 0.33 (37%) in r²SCAN+rVV10, 0.18 (21%) in optB88-vdW and 0.27 (30%) in RPBE. These are too few for a pass.", "A lower arrangement may exist. A fragment that is no step's reactant has seldom had such a start.", "Of 161 random states and tops on covered faces, a search twice as long from another seed found one lower by over 0.1 eV for 29 (18%), by 1.12 eV at most, and only a higher one for 25. It found one for 1 of the 2 that had none.", "In 14 random cases with no spin in the narrower cells, VASP's r²SCAN+rVV10 gave the saddles' heights over their two ends within 0.008 eV of this program's on average (1.0% of their mean size), and 0.04 eV at worst."], "outcome": "On the lowest proposed path DFT found no saddle, and its start relaxed straight to the products. The top is no stationary point: DFT relaxed it with its reacting coordinates held where PET-MAD's path was highest, and with springs on any other bond within the adsorbate that was about to part.", "top_above_the_reactants_eV": {"covered": {"rev-vdW-DF2": 2.47, "r²SCAN+rVV10": 1.94, "optB88-vdW": 2.84, "RPBE": 5.6, "range": "3.66 eV, 114% of their mean size (0.90 eV without RPBE)"}, "clean": {"rev-vdW-DF2": 0.67, "r²SCAN+rVV10": 0.67, "optB88-vdW": 0.78, "RPBE": 0.61}}, "top_above_the_free_molecule_eV": {"covered": {"rev-vdW-DF2": 1.69, "r²SCAN+rVV10": 1.04, "optB88-vdW": 1.8, "RPBE": 6.07, "range": "5.03 eV, 190% of their mean size (0.76 eV without RPBE)", "signs": "agree"}, "clean": {"rev-vdW-DF2": -1.81, "r²SCAN+rVV10": -2.38, "optB88-vdW": -1.7, "RPBE": 0.94}}, "rates": {"about": "By transition-state theory, at kT/h over the highest in free energy of the top and the two sides, with no tunnelling, diffusion or count of equivalent paths. Where two fragments meet, a constant is per site, and is to be multiplied by both coverages. The adsorbate's atoms vibrate harmonically on a rigid slab, with imaginary modes and those under 50 cm⁻¹ raised to that, which understates the entropy of what is loosely bound. They leave out the layer's own vibrations and the entropy of its arrangements. The products apart have no energy here, so no rise to them is counted.", "°C": [200, 300, 400], "forward": {"rev-vdW-DF2_zero_point_change_to_the_top_eV": -0.14, "rev-vdW-DF2_prefactor_over_the_top_at_300_°C_per_s": "5.2e+09", "log10_rate_constant_per_s": {"rev-vdW-DF2": [-15.1, -10.8, -7.7], "r²SCAN+rVV10": [-9.4, -6.1, -3.7], "optB88-vdW": [-19.0, -14.0, -10.5], "RPBE": [-48.4, -38.3, -31.2], "range": [39.0, 32.2, 27.5], "range_without_RPBE": [9.6, 7.9, 6.8]}}, "from_the_gas": {"about": "Of an ideal gas that is trapped at every collision, and then either leaves or takes this step, on 15 sites a nm². It assumes a free way to where the path begins, which may be a ready hole in the layer, so the real chance may be orders of magnitude lower.", "collisions_per_site_and_s_at_10_Pa": [4300.0, 3900.0, 3600.0], "log10_chance_per_collision_if_the_way_in_is_free": {"rev-vdW-DF2": [-25.6, -22.5, -20.3], "r²SCAN+rVV10": [-18.7, -16.8, -15.4], "optB88-vdW": [-26.7, -23.4, -21.1], "RPBE": [-72.2, -61.0, -53.0], "range": [53.5, 44.2, 37.6], "range_without_RPBE": [8.0, 6.6, 5.7]}}}, "in_rev-vdW-DF2": {"apart": {"Ir(C2H4)2(acac)*": "it lies clear of the slab"}, "along_the_path": {"top": {"eV_against_the_top_on_the_structures_mesh": 0.0, "parting_C20–H21_Å": 1.31, "bonded": "Ir to 1 Ir; O to 1 Ir (×2); C to 1 Ir; H to 1 Ir"}, "after": {"eV_against_the_top_on_the_structures_mesh": -0.52, "parting_C20–H21_Å": 2.19, "bonded": "Ir to 1 Ir; O to 1 Ir (×2); C to 1 Ir; H to 2 Ir"}}, "at_the_top": {"bonds_to_the_slab_Å": {"Ir1–Ir(s)": [2.77], "O19–Ir(s)": [2.1], "C20–Ir(s)": [2.17], "H21–Ir(s)": [1.76], "O27–Ir(s)": [2.25]}, "own_bonds_Å": {"Ir1–C2": 2.15, "Ir1–C5": 2.1, "C2–C5": 1.42, "Ir1–C8": 2.11, "Ir1–C11": 2.11, "C8–C11": 1.43, "C14–C18": 1.51, "C18–O19": 1.27, "Ir1–C20": 2.34, "C18–C20": 1.44, "C20–H21": 1.31, "Ir1–C22": 2.1, "C20–C22": 1.47, "C22–C23": 1.5, "Ir1–O27": 2.19, "C22–O27": 1.35}, "bader_charge_e": -0.27, "bader_charges_e": {"Ir1": 0.62, "C2": -0.1, "C5": -0.11, "C8": -0.09, "C11": -0.09, "C14": 0.01, "C18": 0.79, "O19": -1.06, "C20": -0.27, "C22": 0.5, "C23": 0.04, "O27": -0.99}, "work_function_eV": {"the_layer_alone": 4.59, "with_it": 3.92}, "wavenumbers_cm-1": "156i 64 73 83 96 116 126 147 164 183 204 214 225 248 258 273 298 315 319 334 350 379 429 458 464 499 536 552 565 577 636 729 782 792 816 830 834 886 895 918 951 965 978 990 997 1003 1005 1012 1168 1172 1185 1192 1206 1246 1300 1336 1349 1394 1414 1415 1419 1421 1425 1436 1457 1463 1475 2945 2951 3002 3015 3027 3027 3033 3051 3064 3074 3088 3107 3138 3144", "to_the_nearest_spectators_Å": ["H6–H(l) 1.85", "H12–H(l) 1.88", "H12–H(l) 2.02"], "structure_Å": "Ir1 0.00 0.00 2.55; C2 0.49 -1.58 3.92; H3 0.43 -1.29 4.97; H4 1.41 -2.11 3.65; C5 -0.69 -1.88 3.18; H6 -0.66 -2.62 2.39; H7 -1.65 -1.81 3.70; C8 -1.09 0.79 4.17; H9 -0.76 1.80 4.43; H10 -1.17 0.11 5.02; C11 -1.96 0.59 3.04; H12 -2.26 1.44 2.43; H13 -2.68 -0.21 3.05; C14 3.58 -0.78 4.03; H15 4.30 0.04 4.13; H16 4.08 -1.73 4.26; H17 2.78 -0.62 4.77; C18 3.05 -0.82 2.62; O19 3.39 -1.85 1.96; C20 2.27 0.23 2.03; H21 3.02 0.82 1.14; C22 1.62 1.30 2.81; C23 2.09 1.95 4.08; H24 3.07 2.44 3.92; H25 2.19 1.25 4.91; H26 1.37 2.73 4.36; O27 0.72 2.01 2.08; Ir(s) -0.75 0.12 -0.12; Ir(s) 3.38 -2.20 -0.12; Ir(s) 2.00 0.14 -0.13; Ir(s) 0.64 2.49 -0.12; H(l) 0.15 -4.28 2.43; H(l) -1.41 3.10 2.70; H(l) -3.62 2.93 2.30"}}, "notes": ["Ir(C2H4)2(acac)* is bound differently on the clean face (Ir to 3 Ir; C to 1 Ir (×2); O to 1 Ir), so the two faces' values are of unlike states.", "The two faces' tops are bound in unlike ways, so their difference includes a change of path.", "In RPBE the reactant lies above the free molecule at this structure, so barriers and rates from that state mean little there."], "doubts": ["The barrier to getting through the layer from the gas has no estimate here, and may be what limits this step.", "Some of these results are doubtful; see the notes after them."], "notes_on_the_results": {"doubts": ["On PET-MAD 23 of 112 starts of Ir(C2H4)2(acac)* on the clean face broke up, so it may split as it lands. Its state is only the lowest that stayed whole."]}, "run_times": ["a search for a fragment's layers with the learned potential PET-MAD (262 atoms): 10,130 s on 16 vCPUs (Intel Xeon).", "anneals by molecular dynamics, and relaxations with a learned potential, and not DFT (206 atoms): 60 s on one shared H100.", "relaxations with a learned potential, and not DFT (206 atoms): 1 s on one shared H100.", "rev-vdW-DF2 relaxation of a slab in our DFT code, 4 runs (206 atoms): 205 to 433 s each on 16 vCPUs (AMD EPYC, Intel Xeon).", "rev-vdW-DF2 single point on a slab in our DFT code, with a search for lower electronic states, 3 runs (206 to 233 atoms): 783 to 1,492 s each on 32 vCPUs (AMD EPYC, Intel Xeon).", "a search for a fragment's poses with the learned potential PET-MAD (177 atoms): 3,212 s on 16 vCPUs (AMD EPYC).", "a search for a step's saddles with the learned potential PET-MAD, 2 runs (177 to 233 atoms): 1,597 to 7,709 s each on 16 vCPUs (AMD EPYC).", "a search for a fragment's poses among spectators with the learned potential PET-MAD (233 atoms): 4,089 s on 16 vCPUs (Intel Xeon).", "rev-vdW-DF2 search for a saddle and its ends in our DFT code, with the learned potential PET-MAD choosing the steps (233 atoms): 877 s on 32 vCPUs (AMD EPYC).", "r²SCAN+rVV10 single point on a slab in our DFT code, with a search for lower electronic states, 2 runs (206 to 233 atoms): 361 to 415 s each on 32 vCPUs (AMD EPYC).", "optB88-vdW single point on a slab in our DFT code, with a search for lower electronic states, 2 runs (206 to 233 atoms): 168 to 256 s each on 32 vCPUs (AMD EPYC).", "RPBE single point on a slab in our DFT code, with a search for lower electronic states, 2 runs (206 to 233 atoms): 145 to 212 s each on 32 vCPUs (AMD EPYC, Intel Xeon).", "rev-vdW-DF2 single point on a slab in our DFT code, with a search for lower electronic states (206 atoms): 131 s on 16 vCPUs (AMD EPYC).", "rev-vdW-DF2 force constants of an adsorbate by finite differences in our DFT code, 5 runs (233 atoms): 1,842 to 5,667 s each on 16 vCPUs (AMD EPYC, Intel Xeon)."]}